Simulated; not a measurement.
{"material": "amorphous Si₂₈Sb₁₄Ge₁₂Se₄₆", "family": "infrared chalcogenide glasses", "design": {"base": "Se", "second": "Sb", "second_percent": 14, "third": "Ge", "third_percent": 12, "fourth": "Si", "fourth_percent": 28}, "nominal_atomic_percent": {"Ge": 12.0, "Sb": 14.0, "Se": 46.0, "Si": 28.0}, "method": "One cell of this glass, which learned potentials quenched from the melt and DFT then relaxed. One cell's values scatter about the glass's. The melts were cooled under a load, which was chosen to bring six trial glasses near their measured densities. So fast a quench leaves more disorder than a real glass has, and the composition may really crystallise or unmix. VASP then calculated the cells in r²SCAN+rVV10 at one k-point, without spin. A cell counts as relaxed if no force is over 0.15 eV/Å. A learned potential proposes how the ions follow a strain or a field, and directions in which it slides are pinned. That can leave one cell's modulus a fifth too high. The moduli are Voigt's averages, an upper bound. Neighbours are counted within 0.4 Å of the sum of their covalent radii but not across four-membered rings, and their means are over the atoms. The mean bond length averages each kind of bond's median. The formation energy is from the elements' crystals and molecules, whose runs had their own cutoff and k-meshes, with no correction. The electrons' responses are plain r²SCAN's. The spectrum is of independent electrons on a finer mesh, with the empty bands raised by HSE06's shift. Tauc's line is fitted where α is 100,000 to 400,000 per cm. The index is at 1550 nm, from that spectrum alone. The index leaves out the defects' absorption, below the Tauc gap or under 0.25 eV in r²SCAN. A nearly gapless cell's index can be a fifth from the others'.", "check_against_measurements": {"summary": "Against measurements on chalcogenide films and glasses, this method's mean error, and its root-mean-square error in a change, were: density 3% low and 4% (32 cases, and 1 with no value); Young's modulus 14% low and 20% (32 cases); index 7% high and 11% (18 cases); dielectric constant κ 4% high and 24% (8 cases, and 2 with no value); Tauc gap 22% low and 29% (27 cases). Over amorphous materials of all sorts, they were 1% high and 2% for 50 bond lengths, and 1% high and 13% for 53 coordination numbers. Between like materials the Tauc gap did no better than predicting no change. There were too few cases to judge dielectric constant κ. No formation energy or thermal conductivity was compared.", "properties": {"density": {"bar": "met", "least_change_taken_as_resolved": "10%"}, "Young's modulus": {"bar": "missed, with an error in a change of 20%, against a bar of 13% and 44% for predicting no change", "least_change_taken_as_resolved": "22%"}, "refractive index": {"bar": "missed, with an error in a change of 11%, against a bar of 3.5% and 22% for predicting no change", "least_change_taken_as_resolved": "13%"}, "mean bond length": {"bar": "missed, with an error in a change of 2.7% among films, against a bar of 2% and 22% for predicting no change", "least_change_taken_as_resolved": "4%"}, "mean coordination number": {"bar": "missed, with an error in a change of 13% (15% among films), against a bar of 10% and 69% for predicting no change", "least_change_taken_as_resolved": "17%"}}, "failed": {"Tauc gap, between like materials": "an error in a change of 29%, against a bar of 9% and 24% for predicting no change"}}, "atoms_in_the_cell": {"Ge": 12, "Sb": 14, "Se": 46, "Si": 28}, "density_g_per_cm3": 3.98, "youngs_modulus_gpa": 27.346, "mean_coordination": 2.92, "mean_bond_length_angstrom": 2.426, "formation_energy_ev_per_atom": -0.207, "static_dielectric_constant": 9.748, "refractive_index": 2.835, "tauc_gap_ev": 1.31, "bulk_modulus_gpa": 16.935, "shear_modulus_gpa": 11.108, "electronic_dielectric_constant": 7.858, "hse06_gap_between_levels_at_gamma_ev": 0.878, "failures": [], "structure_from_the_learned_potential": {"cubic_cell_side_angstrom": 14.242, "positions_angstrom": {"Ge": [[2.922, 13.467, 4.143], [8.124, 2.235, 1.476], [3.976, 13.124, 11.069], [2.599, 11.677, 7.617], [4.493, 9.408, 12.325], [4.628, 12.799, 13.492], [1.358, 13.897, 8.014], [4.744, 2.517, 14.026], [4.393, 3.054, 3.395], [4.743, 0.36, 0.957], [2.583, 5.506, 11.739], [5.687, 1.336, 4.682]], "Sb": [[1.379, 5.128, 14.067], [2.166, 2.395, 13.487], [4.897, 6.739, 12.254], [2.99, 10.762, 14.115], [1.534, 14.122, 10.758], [2.468, 2.782, 10.596], [3.806, 6.417, 0.684], [6.875, 11.605, 0.131], [2.601, 1.243, 2.384], [6.597, 13.895, 2.803], [0.472, 7.237, 6.891], [9.651, 10.446, 10.331], [5.017, 10.156, 1.848], [5.71, 4.301, 1.434]], "Se": [[13.664, 4.961, 7.72], [5.345, 0.433, 9.727], [1.877, 10.319, 5.717], [13.189, 12.181, 13.013], [4.362, 7.324, 8.376], [12.727, 0.648, 5.165], [8.596, 5.014, 3.569], [7.4, 8.389, 6.589], [2.234, 10.142, 9.415], [11.773, 1.105, 12.391], [6.852, 9.623, 12.743], [5.856, 11.006, 5.339], [10.471, 3.054, 1.18], [12.172, 9.681, 10.543], [10.532, 9.501, 13.859], [9.659, 12.521, 5.047], [8.12, 0.897, 13.676], [7.411, 5.915, 9.593], [9.516, 12.418, 12.02], [6.057, 10.622, 9.025], [5.729, 3.106, 11.916], [9.655, 8.997, 2.915], [10.611, 7.176, 8.193], [0.847, 8.258, 2.839], [8.613, 1.578, 10.164], [3.71, 0.598, 6.017], [12.127, 5.957, 11.294], [7.059, 1.081, 6.681], [1.076, 4.522, 3.585], [9.104, 4.464, 12.51], [14.133, 8.682, 13.598], [3.744, 6.845, 4.68], [12.125, 9.405, 5.745], [9.627, 3.638, 7.245], [3.006, 4.098, 6.818], [14.171, 3.252, 10.871], [1.23, 6.88, 10.294], [10.026, 12.077, 8.347], [13.584, 12.304, 8.123], [9.33, 1.679, 4.371], [6.314, 4.823, 6.252], [11.241, 13.675, 1.879], [12.217, 6.137, 1.427], [11.827, 1.216, 8.602], [0.312, 11.9, 2.487], [12.02, 4.12, 4.589]], "Si": [[11.672, 11.436, 4.865], [4.19, 10.794, 10.371], [11.481, 9.687, 1.687], [4.867, 12.12, 3.573], [6.407, 6.605, 7.653], [8.542, 5.072, 5.864], [11.744, 13.269, 9.248], [0.229, 6.574, 4.286], [5.427, 14.021, 7.582], [10.803, 14.229, 4.055], [12.238, 11.724, 2.602], [12.452, 10.012, 12.761], [10.268, 3.501, 3.34], [10.762, 7.925, 4.587], [13.886, 5.298, 9.95], [2.965, 6.393, 6.816], [11.618, 13.196, 11.65], [5.019, 11.753, 7.327], [13.28, 12.788, 5.84], [9.329, 7.213, 6.308], [3.095, 4.653, 4.602], [0.974, 12.144, 4.688], [7.934, 2.523, 12.118], [10.57, 4.372, 10.742], [10.846, 2.032, 10.509], [12.233, 6.229, 3.723], [9.503, 5.27, 8.855], [13.264, 8.169, 1.435]]}}, "structure_relaxed_by_dft": {"cubic_cell_side_angstrom": 14.291, "positions_angstrom": {"Ge": [[2.892, 13.573, 4.118], [8.076, 2.249, 1.477], [3.933, 13.139, 11.107], [2.601, 11.76, 7.656], [4.529, 9.433, 12.386], [4.616, 12.887, 13.526], [1.335, 13.947, 8.086], [4.791, 2.558, 13.989], [4.448, 3.158, 3.356], [4.751, 0.408, 0.928], [2.647, 5.395, 11.529], [5.676, 1.418, 4.678]], "Sb": [[1.473, 5.052, 13.953], [2.22, 2.362, 13.37], [4.886, 6.799, 12.241], [3.036, 10.805, 14.192], [1.445, 13.997, 10.816], [2.388, 2.544, 10.438], [3.795, 6.472, 0.604], [6.916, 11.775, 0.093], [2.633, 1.324, 2.341], [6.566, 13.985, 2.82], [0.54, 7.309, 6.951], [9.651, 10.468, 10.416], [5.083, 10.277, 1.833], [5.715, 4.397, 1.34]], "Se": [[13.79, 5.024, 7.724], [5.267, 0.425, 9.737], [1.891, 10.393, 5.734], [13.209, 12.192, 13.116], [4.397, 7.302, 8.492], [12.775, 0.604, 5.202], [8.637, 5.011, 3.617], [7.442, 8.429, 6.707], [2.281, 10.148, 9.411], [11.84, 1.071, 12.436], [6.904, 9.731, 12.817], [5.809, 11.017, 5.343], [10.434, 3.003, 1.214], [12.183, 9.713, 10.627], [10.526, 9.54, 13.956], [9.719, 12.536, 5.105], [8.124, 0.906, 13.715], [7.489, 5.913, 9.682], [9.567, 12.463, 12.073], [6.06, 10.727, 9.031], [5.795, 3.113, 11.876], [9.689, 9.005, 2.971], [10.685, 7.187, 8.229], [0.816, 8.304, 2.907], [8.691, 1.559, 10.195], [3.664, 0.697, 5.976], [12.17, 5.972, 11.314], [6.992, 1.154, 6.739], [1.098, 4.595, 3.611], [9.201, 4.445, 12.56], [14.139, 8.676, 13.672], [3.81, 6.927, 4.707], [12.137, 9.431, 5.819], [9.697, 3.669, 7.261], [3.029, 4.161, 6.829], [14.225, 3.32, 10.916], [1.161, 7.021, 10.365], [10.068, 12.062, 8.399], [13.643, 12.288, 8.131], [9.36, 1.651, 4.452], [6.348, 4.861, 6.308], [11.248, 13.678, 1.911], [12.274, 6.152, 1.511], [11.913, 1.153, 8.658], [0.3, 11.902, 2.489], [12.11, 4.062, 4.556]], "Si": [[11.721, 11.441, 4.872], [4.207, 10.816, 10.42], [11.505, 9.699, 1.717], [4.837, 12.198, 3.59], [6.456, 6.615, 7.756], [8.566, 5.102, 5.911], [11.799, 13.246, 9.291], [0.231, 6.615, 4.37], [5.356, 14.116, 7.568], [10.832, 14.253, 4.097], [12.277, 11.739, 2.61], [12.464, 10.032, 12.853], [10.285, 3.467, 3.385], [10.794, 7.925, 4.648], [13.973, 5.367, 9.968], [3.039, 6.453, 6.846], [11.683, 13.204, 11.71], [5.017, 11.839, 7.318], [13.334, 12.798, 5.855], [9.353, 7.239, 6.378], [3.135, 4.727, 4.603], [0.981, 12.203, 4.691], [7.982, 2.529, 12.138], [10.651, 4.361, 10.782], [10.921, 2.014, 10.55], [12.276, 6.222, 3.808], [9.57, 5.275, 8.902], [13.297, 8.199, 1.477]]}}, "run_times": ["melt and quench on a learned NEP in LAMMPS, and an anneal on PET-MAD-S 1.6, 6 runs (100 atoms): 1,053 to 1,979 s each on 4 vCPUs (AMD EPYC).", "r²SCAN+rVV10 relaxation in VASP, 6 runs (100 atoms): 383 to 1,017 s each on 16 vCPUs (AMD EPYC, Intel Xeon).", "r²SCAN response to a field in VASP, 4 runs (100 atoms): 1,202 to 2,146 s each on 16 vCPUs (AMD EPYC, Intel Xeon).", "r²SCAN+rVV10 force constants in VASP, 4 runs (100 atoms): 483 to 717 s each on 16 vCPUs (AMD EPYC, Intel Xeon).", "r²SCAN+rVV10 elastic constants in VASP, 6 runs (100 atoms): 581 to 795 s each on 16 vCPUs (AMD EPYC, Intel Xeon).", "HSE06 levels in VASP, 4 runs (100 atoms): 125 to 184 s each on 16 vCPUs (AMD EPYC, Intel Xeon).", "r²SCAN optical spectrum in VASP, 4 runs (100 atoms): 342 to 605 s each on 16 vCPUs (AMD EPYC, Intel Xeon)."]}